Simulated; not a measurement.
{"series": "Knocking F, kicked with any ligands of its own, off Si₀.₅Ge₀.₅(100)-(2×1), with one H on each dimer atom, along the normal, after a modification (6 in the cell, or 4.9 per nm²)", "what_changes": "the modifier, and with it the site", "about": "These values are gathered from the members' own records, and the series may have further members that aren't given here. A pair of members is compared in the methods that have both. The methods disagree on it if two put it in opposite orders, each by more than any stated margin, and it's otherwise too close to tell if one is within that margin. Signs are counted likewise. A percentage is null where the mean size is within the margin. Agreement between methods doesn't show that they're right.", "quantities": [{"quantity": "the least kick that takes it off, in eV", "methods_and_checks": ["Molecular dynamics in r²SCAN in VASP, on few k-points, with each threshold found to within 3%. Where surfaces are compared, each has one site, chosen for its few bonds to the host, and beside a foreign atom if any is. It needn't be the easiest site. A group's atoms all get the same velocity, and the threshold for a recoil of just one of them could be quite different. A sample was searched again in other functionals. Three thresholds in r²SCAN were checked against electron-beam damage. A threshold's largest part is the energy to free an atom, which was checked by 24 elements' cohesive energies, without zero-point or spin–orbit terms. In r²SCAN those are a mean of 0.36 eV (6%) off, and the differences between elements 0.51 eV (25%), of which 94% have the right sign. The three thresholds meet the marks that were set beforehand, and those differences miss theirs, of 20%. Neither check has a surface of this sort, so it's unchecked."], "members": [{"member": "H replaced by F: F from atom 78, with 1 bond to Si", "note": "F₃Si leaves. Its own record lists doubts.", "r²SCAN": 5.1}, {"member": "added HF: F from atom 66, with 1 bond to Si", "r²SCAN": 7.72}]}, {"quantity": "the frozen removal energy, in eV", "methods_and_checks": ["In VASP, on few k-points. The energy to take the kicked atoms far away with every atom frozen, theirs and the slab's, as single points on the r²SCAN structure. The slab and the free atoms are each neutral, and each the lowest that a few starting spins led to. The other methods start from r²SCAN's electronic states, and only rVV10 has long-range dispersion. Nothing relaxes, so it's more than a desorption energy. It can't be measured."], "members": [{"member": "H replaced by F: F from atom 78, with 1 bond to Si", "note": "Its own record lists doubts.", "r²SCAN": 6.71, "r²SCAN+rVV10": 6.74, "PBEsol": 7.0, "RPBE": 6.38, "HSE06": 6.58}, {"member": "added HF: F from atom 66, with 1 bond to Si", "r²SCAN": 6.74, "r²SCAN+rVV10": 6.77, "PBEsol": 7.05, "RPBE": 6.42, "HSE06": 6.61}], "agreement": {"margin": 0.1, "all methods": {"on_each_member's_sign": {"agree": 2, "disagree": 0}, "on_each_pair's_order": {"agree": 0, "disagree": 0, "too_close_to_tell": 1}}, "r²SCAN+rVV10 against r²SCAN": {"on_each_member's_sign": {"agree": 2, "disagree": 0}, "on_each_pair's_order": {"agree": 0, "disagree": 0, "too_close_to_tell": 1}, "mean_difference": 0.03, "mean_absolute_difference_as_percent_of_the_mean_size": 0.4, "mean_absolute_difference_in_changes_between_members_as_percent_of_their_mean_size": null}, "PBEsol against r²SCAN": {"on_each_member's_sign": {"agree": 2, "disagree": 0}, "on_each_pair's_order": {"agree": 0, "disagree": 0, "too_close_to_tell": 1}, "mean_difference": 0.3, "mean_absolute_difference_as_percent_of_the_mean_size": 4.5, "mean_absolute_difference_in_changes_between_members_as_percent_of_their_mean_size": null}, "RPBE against r²SCAN": {"on_each_member's_sign": {"agree": 2, "disagree": 0}, "on_each_pair's_order": {"agree": 0, "disagree": 0, "too_close_to_tell": 1}, "mean_difference": -0.325, "mean_absolute_difference_as_percent_of_the_mean_size": 4.8, "mean_absolute_difference_in_changes_between_members_as_percent_of_their_mean_size": null}, "HSE06 against r²SCAN": {"on_each_member's_sign": {"agree": 2, "disagree": 0}, "on_each_pair's_order": {"agree": 0, "disagree": 0, "too_close_to_tell": 1}, "mean_difference": -0.13, "mean_absolute_difference_as_percent_of_the_mean_size": 1.9, "mean_absolute_difference_in_changes_between_members_as_percent_of_their_mean_size": null}}}]}